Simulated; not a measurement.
{"formula": "Sc6Ge2SiSe3", "space_group": "C2/m", "property": "optical response and colour of a metal", "method": {"name": "r²SCAN", "program": "dft", "known_error": "In our tests on 21 metals, its reflectance near 633 nm missed the measured one by 4 percentage points in the median, but by 19 to 28 in copper, TiN and AuAl₂, and in an earlier test by 38 in VN."}, "notes": ["The spectrum is that of independent particles, without local fields or spin–orbit coupling. The free electrons' damping isn't calculated, but taken as 0.1 eV. The transitions between bands are smeared by 0.1 eV, and their lifetimes, which would smooth peaks and dips, are left out.", "A reflectance is a flat surface's at normal incidence, and the colour is that of its mirror reflection in daylight. They and ε are means over polarisations. The film is free-standing and has that mean ε, and the sunlight is AM1.5G. The sphere is far smaller than the wavelength, and a value for a range is a mean over photon energy.", "The lowest plasmon is taken as the first energy at which ε₁ rises through zero with an ε₂ under 2, or under 5 if that zero is sharp. The strongest peak of energy loss can lie far higher. Over 8 eV ε₁ often grazes zero, so the plasmon can be many eV wide, and another zero could have counted. Its energy hasn't been tested against measurement."], "values": {"unscreened_plasma_energy_of_free_electrons_eV": 2.52, "least_unscreened_plasma_energy_over_polarisations_eV": 2.29, "polarisation_of_plasmon_and_onset": "in the direction in which the crystal conducts best", "lowest_plasmon_eV": 17.46, "interband_onset_eV": null, "reflectance_percent": {"450 nm": 38, "550 nm": 40, "633 nm": 44, "650 nm": 45}, "permittivity_at_633_nm": {"ε1": 3.5, "ε2": 14}, "interband_ε2": {"0.5 eV": 13, "0.75 eV": 15, "1 eV": 14, "1.25 eV": 17, "1.5 eV": 18, "2 eV": 13, "3 eV": 10, "5 eV": 7.8}, "colour_CIELAB": {"L*": 70, "a*": 2, "b*": 3, "C*": 4}, "sunlight_absorbed_by_an_opaque_piece_percent": 56, "daylight_through_a_10_nm_film_percent": 36, "width_of_hyperbolic_range_eV": 0.0, "absorption_of_a_small_sphere_in_water_um2_per_um3": {"400 to 700 nm": 17, "700 to 1350 nm": 5.5}, "mean_interband_ε2_from_800_to_2500_nm": 16}, "structure": {"cell": {"a": 17.03, "b": 3.869, "c": 7.822, "beta": 104.34}, "sites": [["Sc", "4i", 0.1631, 0, 0.0901], ["Sc", "4i", 0.1695, 0, 0.5757], ["Sc", "4i", 0.4973, 0, 0.7586], ["Ge", "4i", 0.3335, 0, 0.667], ["Si", "2a", 0, 0, 0], ["Se", "2c", 0, 0, 0.5], ["Se", "4i", 0.3332, 0, 0.1667]], "relaxed_in": "r²SCAN", "starting_structure": "a calculated one from the Alexandria database"}, "ground_state": {"method": "r²SCAN", "program": "dft", "energy_above_hull_meV_per_atom": 32, "magnetic_order": "none"}, "notes_on_the_results": {"notes": ["The free electrons' plasma energy is 2.52 eV (2.6 at 50° from a, 2.6 along b and 2.3 at 36° from c). The plasmon is given for light polarised in the direction in which the crystal conducts best. That polarisation's ε₁ first rises through zero at 0.45 eV, but with an ε₂ of 24 that is too damped to count as a plasmon. The lowest zero that is sharp, or has little loss, is the plasmon at 17.46 eV.", "Up to 8 eV, the mean ε₂ of the transitions between bands has local peaks of 18 at 1.5 eV and 8.1 at 5.2 eV. For light polarised in the direction in which the crystal conducts best, the ε₂ of the transitions between bands is already over 1 at 0.3 eV, the lowest energy that is looked at, so no onset is given. A clear window, in which it stays under 1 just above the plasmon, is looked for only where the plasmon lies under 5 eV.", "The absorption of a small sphere of it in water has no strong, clear peak between 0.5 and 5 eV, but rises to 45 μm² per μm³ by 5 eV. The sphere's plasmon needs ε₁ near −3.5 and a small ε₂.", "From 5.69 eV to 6.56 eV, ε₁ is negative for one polarisation and positive for another, and that is the widest of several such stretches. But to count as hyperbolic it has to be larger in size than ε₂ in both, and no such range is 0.05 eV wide. Within that stretch it comes nearest at 6.08 eV, where ε is −1.8 + 7.3i along b and 1.4 + 6.4i at 35° from c."]}, "run_times": {"this_property": ["r²SCAN single point with independent-particle optics (12 atoms, 288 k-points, 144-point k-mesh for the optics, 176 bands, k·p interpolation between the k-points): 64 s on 16 vCPUs (AMD EPYC)."]}}